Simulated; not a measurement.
{"formula": "CsCu2MoBr8", "space_group": "C2/m", "property": "orbital make-up of the electronic states", "method": {"name": "r²SCAN+U+rVV10 (U = 2.7 eV on Mo), with Löwdin's projections of the states", "program": "our DFT code", "known_error": "In our tests on eleven compounds of Cr to Ni, VASP's U, which acts on other orbitals than our DFT code's, gave the d states 1 to 9 points more of the valence edge, in one made the lowest empty state another band's, and moved the d states' centre up by up to 0.4 eV and the anion's p down by up to 0.6 in the five where those were compared, while another choice of orbitals often changes a share by 10 to 60% of itself."}, "notes": ["Our DFT code projects the states on free atoms' orbitals, made orthogonal by Löwdin's method, and our own script averages over energy, so counts and shares are approximate.", "A shell's centre is the mean energy of the middle 80% of its filled states, over all its element's atoms, and its marks are the means around their 10% and 90% points. Its count includes its share of the bonds, so a formally empty shell has one too.", "Energies are from the Fermi level, and states are counted down to −12 eV, or −17 for Cs 5p, Mo 4d and Br 4p. A shell may have gaps between its marks, so its centre is a mean and needn't be a level. Weight in a distant band can pull a mark far out, and the centre too.", "The U lowers the filled states of the shell that it acts on and raises the empty ones, so these figures depend on its size.", "Densities of states are of both spins, and are converged to about 5%, except beside narrow peaks and in dips. Those at the Fermi level are averaged over about 0.1 eV, so beside a steep edge they take in its tail.", "The empty d shell of Cs isn't projected on, though those of Ca, Sr and Ba are. So the other atoms' figures take in part of that weight, and can read up to about a fifth higher than they would beside one of those three.", "The rest of the states lies in shells that aren't named, such as most elements' outer s, or in no orbital, as between the atoms. Most metals' empty p shells aren't projected on, so their neighbours' counts and shares take in part of that weight.", "These states are calculated without spin–orbit coupling, which would split Br 4p and Cs 5p.", "The remaining notes are on the crystal's structure and ground state.", "r²SCAN binds monovalent Cu in halides too weakly against divalent Cu and the metal, by 0.3 to 0.5 eV for each Cu atom in our tests against measurement. So it makes the real CuCl, CuBr and CuI unstable, and halides with less Cu too stable.", "r²SCAN+U+rVV10 can choose the wrong magnetic order, or give one to a crystal that really has none."], "caution": "The crystal's structure or ground state is in some doubt; see the notes after the results.", "values": {"filled_shells": {"Cs 5p": {"electrons_per_atom": 6.0, "centre_eV": -7.14, "lower_mark_eV": -7.2, "upper_mark_eV": -7.0}, "Cu 3d": {"electrons_per_atom": 9.5, "centre_eV": -2.28, "lower_mark_eV": -3.8, "upper_mark_eV": -0.8}, "Mo 4d": {"electrons_per_atom": 4.6, "centre_eV": -3.1, "lower_mark_eV": null, "upper_mark_eV": -0.9}, "Br 4p": {"electrons_per_atom": 5.4, "centre_eV": -2.34, "lower_mark_eV": -4.3, "upper_mark_eV": -0.7}}, "states_at_the_fermi_level_per_eV_per_atom": 0.25, "mean_states_per_eV_per_atom_in_ranges_from_the_fermi_level": {"−1.5 to 0 eV": 1.15, "−0.3 to 0 eV": 0.31, "0 to 0.3 eV": 0.54, "0 to 1.5 eV": 0.11}, "shares_at_the_fermi_level_percent": {"Br 4p": 53, "Cu 3d": 37, "Mo 4d": 7, "the rest": 3}, "states_at_the_fermi_level_per_eV_per_atom_of_its_element": {"Cu 3d": 0.56, "Mo 4d": 0.2, "Br 4p": 0.2}}, "structure": {"cell": {"a": 10.311, "b": 7.33, "c": 10.016, "beta": 98.11}, "sites": [["Cs", "2a", 0, 0, 0], ["Cu", "4i", 0.365, 0, 0.7026], ["Mo", "2c", 0, 0, 0.5], ["Br", "4i", 0.2496, 0, 0.4847], ["Br", "4i", 0.3346, 0, 0.9246], ["Br", "8j", 0.0251, 0.2451, 0.6915]], "relaxed_in": "r²SCAN+U+rVV10 (U = 2.7 eV on Mo)", "starting_structure": "a calculated one from the Alexandria database"}, "ground_state": {"method": "r²SCAN+U+rVV10", "program": "our DFT code", "energy_above_hull_meV_per_atom": 105, "magnetic_order": "ferrimagnetic"}, "notes_on_the_results": {"notes": ["Part of Mo 4d lies far down, among the s bands, which pull its lower mark down to −6.0 eV, so that isn't given as a value.", "Within 1.5 eV of the Fermi level the density of states, per eV and atom and averaged over about 0.1 eV, is highest (1.67) at −1.30 eV. Within 1.5 eV of the Fermi level it is lowest (0.000) at +1.45 eV.", "The remaining notes are on the crystal's structure and ground state.", "The electrons with a U may settle in several states, and this is the lowest that a search found in this cell.", "The crystal comes out as a metal with its U, which suits insulators: a U favours moments, and an order of charges or orbitals that would open a gap can be missed."]}, "run_times": {"this_property": ["Our DFT code, r²SCAN+U+rVV10 single point with density of states (12 atoms, 144 k-points, 847-point k-mesh for the density of states, spin-polarised): 2.8 min on 16 vCPUs (Intel Xeon)."]}}